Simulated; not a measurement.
{"formula": "Ag2Sn3Se4", "space_group": "C2/m", "property": "surface energy and band edges", "of": {"face": "(1 1 0)", "termination": "Sn, with AgSe at 0.25 Å beneath it as cut"}, "method": {"name": "r²SCAN+rVV10 on a slab, with HSE06 for the band edges that are marked so", "program": "dft", "known_error": "In our tests on ten faces, ionisation energies were on average 0.4 eV off in HSE06 and 0.8 in r²SCAN, and up to 1.1 and 1.7 too low (MgO), and seven faces' affinities 0.3 and 0.4 eV off on average, and up to 0.9 and 1.2; the surface energy is untested."}, "notes": ["The cut breaks 10.8 Sn–Se (3.00 to 3.02 Å) and 3.6 Ag–Se (2.70 Å) bonds per nm², besides 3.6 Ag–Sn (3.57 Å) and 1.8 Ag–Ag (2.84 Å) contacts, for the two new faces together.", "The slab is bare and stoichiometric. A learned potential (PET-OMat) chose its cut and starting positions, from which r²SCAN+rVV10 relaxed it, with its middle held. A reconstruction may have been missed.", "The values leave out spin–orbit coupling.", "The remaining notes are on the crystal's structure and ground state.", "r²SCAN+rVV10 puts Cu's and Ag's filled d levels too high, so such a compound's gap is typically 0.6 to 1.1 eV too narrow, and can close."], "structure": {"cell": {"a": 13.814, "b": 4.287, "c": 9.488, "beta": 127.76}, "sites": [["Ag", "4i", 0.3123, 0, 0.6225], ["Sn", "2a", 0, 0, 0], ["Sn", "4i", 0.3775, 0, 0.2548], ["Se", "4i", 0.0627, 0, 0.3623], ["Se", "4i", 0.317, 0, 0.9146]], "relaxed_in": "r²SCAN+rVV10", "starting_structure": "a calculated one from the Alexandria database", "slab": {"atoms": 45, "thickness_A": 20.0, "surface_cell": {"a": 7.23, "b": 7.88, "gamma": 102.3}}}, "values": {"surface_energy_J_per_m2": 0.39, "ionisation_energy_eV": 4.65, "electron_affinity_eV": 4.3, "ionisation_energy_hse06_eV": 4.7, "electron_affinity_hse06_eV": 4.15, "gap_at_face_eV": 0.35, "tensile_surface_stress_averaged_over_directions_N_per_m": -0.2, "outer_atoms_move_out_from_slab_middle_A": {"Sn": -0.5}}, "ground_state": {"method": "r²SCAN+rVV10", "program": "dft", "energy_above_hull_meV_per_atom": 73, "magnetic_order": "none"}, "notes_on_the_results": {"notes": ["Relaxing forms new Sn–Se bonds of 2.76 Å in place of severed ones.", "Another cut of this face gives 0.45 J/m²."]}, "run_times": {"this_property": ["The learned potential PET-OMat, first guess at the structure, which DFT may not use (9 atoms): 9 s on 4 vCPUs (AMD EPYC).", "The learned potential PET-OMat, screening and relaxations of candidate slabs, 3 runs (at most 128 atoms): from 42 s (1 face) to 8.3 min (15 faces) on 16 vCPUs (AMD EPYC), summing to 11 min.", "r²SCAN+rVV10 relaxation in a fixed cell, 7 runs (cell with vacuum): from 38 s (18 atoms, 36 k-points, 8 steps) to 5.9 min (90 atoms, 6 k-points, 8 steps) on 16 vCPUs (Intel Xeon), summing to 18 min.", "r²SCAN+rVV10 single point, 11 runs: from 12 s (18 atoms, 28 k-points, cell with vacuum) to 3.7 min (90 atoms, 8 k-points, cell with vacuum) on 16 vCPUs (Intel Xeon), summing to 11 min.", "r²SCAN+rVV10 single point, 3 runs: from 36 s (9 atoms, 140 k-points) to 37 s (9 atoms, 144 k-points) on 4 vCPUs (Intel Xeon), summing to 1.8 min.", "r²SCAN+rVV10 single point with band energies, 3 runs (cell with vacuum): from 60 s (27 atoms, 28 k-points, bands at 32 k-points) to 5.5 min (90 atoms, 8 k-points, bands at 17 k-points) on 16 vCPUs (Intel Xeon), summing to 8.1 min.", "r²SCAN+rVV10 single point with band energies (9 atoms, 81 k-points, bands at 1 k-point): 16 s on 4 vCPUs (Intel Xeon).", "HSE06 single point with band energies (9 atoms, 81 k-points, bands at 8 k-points): 45 s on 16 vCPUs (Intel Xeon).", "HSE06 single point (9 atoms, 81 k-points): 1.8 min on 16 vCPUs (AMD EPYC).", "HSE06 single point, 3 runs (cell with vacuum): from 36 s (18 atoms, 16 k-points) to 20 min (54 atoms, 6 k-points) on 16 vCPUs, summing to 26 min.", "Together these used 21 vCPU-hours.", "These runs were for 4 cuts of its faces together."]}}